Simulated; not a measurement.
{"series": "A free film of polar orthorhombic (Pca2₁) ZrO2 with (111) faces, 5 layers of cations thick, with 1 × (OH⁻ added on the polarisation's positive face and H⁺ added on its negative one) in the cell", "what_changes": "the strain", "about": "These values are gathered from the members' own records, and the series may have further members that aren't given here. A pair of members is compared in the methods that have both. The methods disagree on it if two put it in opposite orders, each by more than any stated margin, and it's otherwise too close to tell if one is within that margin. Signs are counted likewise. A percentage is null where the mean size is within the margin. Agreement between methods doesn't show that they're right.", "quantities": [{"quantity": "the mean surface energy of its two faces, against free H2O at 0 K, in J/m²", "methods_and_checks": ["Single points, in VASP unless another code is named, on r²SCAN+rVV10 structures that the learned potential PET-MAD searched, at 0 K with static nuclei. One-shot HSE06 is HSE06's energy and levels on r²SCAN+rVV10's orbitals, without self-consistency. It hasn't been checked against measurements. A search with twice the effort, from another seed, found a lower form, by over 0.02 J/m², in 3 of 34 films with an ending or moved ions that keep their phase. The largest gain was 0.09 J/m², or 8% of their mean surface energy. The records give the forms so found, but a film with no such start may have missed as much."], "members": [{"member": "at -3% biaxial strain", "r²SCAN+rVV10": 0.984, "r²SCAN": 0.771, "PBEsol": 0.75, "LDA": 0.921, "one-shot HSE06": 0.72}, {"member": "at -1.5% biaxial strain", "note": "The bare film that its change counts from is only metastable, 0.11 J/m² over one that has left the phase, in r²SCAN+rVV10.", "r²SCAN+rVV10": 1.082, "r²SCAN": 0.874, "PBEsol": 0.845, "LDA": 1.011, "one-shot HSE06": 0.82}, {"member": "at its crystal's own lattice", "r²SCAN+rVV10": 1.167, "r²SCAN": 0.964, "PBEsol": 0.931, "LDA": 1.097, "one-shot HSE06": 0.916}, {"member": "at +1.5% biaxial strain", "r²SCAN+rVV10": 1.244, "r²SCAN": 1.045, "PBEsol": 1.011, "LDA": 1.178, "one-shot HSE06": 1.0}, {"member": "at +3% biaxial strain", "r²SCAN+rVV10": 1.292, "r²SCAN": 1.098, "PBEsol": 1.048, "LDA": 1.209, "one-shot HSE06": 1.041}, {"member": "with its lattice free", "r²SCAN+rVV10": 1.097, "r²SCAN": 0.915, "PBEsol": 0.845, "LDA": 0.952, "one-shot HSE06": 0.844}], "agreement": {"margin": 0.02, "all methods": {"on_each_member's_sign": {"agree": 6, "disagree": 0}, "on_each_pair's_order": {"agree": 14, "disagree": 1}}, "r²SCAN against r²SCAN+rVV10": {"on_each_member's_sign": {"agree": 6, "disagree": 0}, "on_each_pair's_order": {"agree": 14, "disagree": 0, "too_close_to_tell": 1}, "mean_difference": -0.2, "mean_absolute_difference_as_percent_of_the_mean_size": 17.5, "mean_absolute_difference_in_changes_between_members_as_percent_of_their_mean_size": 9.6}, "PBEsol against r²SCAN+rVV10": {"on_each_member's_sign": {"agree": 6, "disagree": 0}, "on_each_pair's_order": {"agree": 14, "disagree": 0, "too_close_to_tell": 1}, "mean_difference": -0.239, "mean_absolute_difference_as_percent_of_the_mean_size": 20.9, "mean_absolute_difference_in_changes_between_members_as_percent_of_their_mean_size": 6.0}, "LDA against r²SCAN+rVV10": {"on_each_member's_sign": {"agree": 6, "disagree": 0}, "on_each_pair's_order": {"agree": 14, "disagree": 0, "too_close_to_tell": 1}, "mean_difference": -0.083, "mean_absolute_difference_as_percent_of_the_mean_size": 7.3, "mean_absolute_difference_in_changes_between_members_as_percent_of_their_mean_size": 22.0}, "one-shot HSE06 against r²SCAN+rVV10": {"on_each_member's_sign": {"agree": 6, "disagree": 0}, "on_each_pair's_order": {"agree": 14, "disagree": 0, "too_close_to_tell": 1}, "mean_difference": -0.254, "mean_absolute_difference_as_percent_of_the_mean_size": 22.2, "mean_absolute_difference_in_changes_between_members_as_percent_of_their_mean_size": 6.4}}}, {"quantity": "the film's energy over the compound's usual crystal, against free H2O at 0 K, in meV per cation", "methods_and_checks": ["Single points, in VASP unless another code is named, on r²SCAN+rVV10 structures that the learned potential PET-MAD searched, at 0 K with static nuclei. One-shot HSE06 is HSE06's energy and levels on r²SCAN+rVV10's orbitals, without self-consistency. It hasn't been checked against measurements. A search with twice the effort, from another seed, found a lower form, by over 0.02 J/m², in 3 of 34 films with an ending or moved ions that keep their phase. The largest gain was 0.09 J/m², or 8% of their mean surface energy. The records give the forms so found, but a film with no such start may have missed as much."], "members": [{"member": "at -3% biaxial strain", "r²SCAN+rVV10": 378.8, "r²SCAN": 347.9, "PBEsol": 315.9, "LDA": 315.0, "one-shot HSE06": 330.2}, {"member": "at -1.5% biaxial strain", "note": "The bare film that its change counts from is only metastable, 0.11 J/m² over one that has left the phase, in r²SCAN+rVV10.", "r²SCAN+rVV10": 353.3, "r²SCAN": 316.5, "PBEsol": 297.9, "LDA": 314.5, "one-shot HSE06": 305.7}, {"member": "at its crystal's own lattice", "r²SCAN+rVV10": 368.1, "r²SCAN": 325.3, "PBEsol": 318.3, "LDA": 353.4, "one-shot HSE06": 323.9}, {"member": "at +1.5% biaxial strain", "r²SCAN+rVV10": 417.2, "r²SCAN": 368.3, "PBEsol": 370.6, "LDA": 424.0, "one-shot HSE06": 374.2}, {"member": "at +3% biaxial strain", "r²SCAN+rVV10": 485.9, "r²SCAN": 430.8, "PBEsol": 435.5, "LDA": 503.4, "one-shot HSE06": 437.5}, {"member": "with its lattice free", "r²SCAN+rVV10": 348.1, "r²SCAN": 311.2, "PBEsol": 293.7, "LDA": 312.1, "one-shot HSE06": 303.3}], "agreement": {"margin": 3.0, "all methods": {"on_each_member's_sign": {"agree": 6, "disagree": 0}, "on_each_pair's_order": {"agree": 11, "disagree": 1, "too_close_to_tell": 3}}, "r²SCAN against r²SCAN+rVV10": {"on_each_member's_sign": {"agree": 6, "disagree": 0}, "on_each_pair's_order": {"agree": 15, "disagree": 0}, "mean_difference": -41.9, "mean_absolute_difference_as_percent_of_the_mean_size": 10.7, "mean_absolute_difference_in_changes_between_members_as_percent_of_their_mean_size": 18.3}, "PBEsol against r²SCAN+rVV10": {"on_each_member's_sign": {"agree": 6, "disagree": 0}, "on_each_pair's_order": {"agree": 14, "disagree": 0, "too_close_to_tell": 1}, "mean_difference": -53.3, "mean_absolute_difference_as_percent_of_the_mean_size": 13.6, "mean_absolute_difference_in_changes_between_members_as_percent_of_their_mean_size": 11.5}, "LDA against r²SCAN+rVV10": {"on_each_member's_sign": {"agree": 6, "disagree": 0}, "on_each_pair's_order": {"agree": 11, "disagree": 1, "too_close_to_tell": 3}, "mean_difference": -21.5, "mean_absolute_difference_as_percent_of_the_mean_size": 7.6, "mean_absolute_difference_in_changes_between_members_as_percent_of_their_mean_size": 63.3}, "one-shot HSE06 against r²SCAN+rVV10": {"on_each_member's_sign": {"agree": 6, "disagree": 0}, "on_each_pair's_order": {"agree": 14, "disagree": 0, "too_close_to_tell": 1}, "mean_difference": -46.1, "mean_absolute_difference_as_percent_of_the_mean_size": 11.8, "mean_absolute_difference_in_changes_between_members_as_percent_of_their_mean_size": 4.9}}}, {"quantity": "the film's gap, in eV", "methods_and_checks": ["Single points, in VASP unless another code is named, on r²SCAN+rVV10 structures that the learned potential PET-MAD searched, at 0 K with static nuclei. One-shot HSE06 is HSE06's energy and levels on r²SCAN+rVV10's orbitals, without self-consistency. The crystals' ionisation energies in HSE06, one-shot or self-consistent, against 9 from photoemission on oxides and GaN: 7% off on average (our mark is 10%), and 3 are too large in size; the changes between them are 71% off (mark 50%), and 24 of 27 go the right way. This missed our marks. A search with twice the effort, from another seed, found a lower form, by over 0.02 J/m², in 3 of 34 films with an ending or moved ions that keep their phase. The largest gain was 0.09 J/m², or 8% of their mean surface energy. The records give the forms so found, but a film with no such start may have missed as much. With hydrogen on the faces, the levels depend on which of several nearly tied arrangements is lowest. In 33 of our first 94 watered films with several forms, those within 0.1 eV of each other differed by over 0.5 eV in the vacuum's step, and by up to 1.9 eV, or 30% of an ionisation energy. One-shot gaps are wider than self-consistent ones by 10% in TiO2, 32% in CeO2, and within 5% of them in our other compounds that had both."], "members": [{"member": "at -3% biaxial strain", "r²SCAN+rVV10": 4.29, "one-shot HSE06": 5.49}, {"member": "at -1.5% biaxial strain", "note": "The bare film that its change counts from is only metastable, 0.11 J/m² over one that has left the phase, in r²SCAN+rVV10.", "r²SCAN+rVV10": 4.23, "one-shot HSE06": 5.45}, {"member": "at its crystal's own lattice", "r²SCAN+rVV10": 4.1, "one-shot HSE06": 5.32}, {"member": "at +1.5% biaxial strain", "r²SCAN+rVV10": 4.0, "one-shot HSE06": 5.23}, {"member": "at +3% biaxial strain", "r²SCAN+rVV10": 4.15, "one-shot HSE06": 5.36}, {"member": "with its lattice free", "r²SCAN+rVV10": 4.25, "one-shot HSE06": 5.45}], "agreement": {"margin": 0.05, "one-shot HSE06 against r²SCAN+rVV10": {"on_each_member's_sign": {"agree": 6, "disagree": 0}, "on_each_pair's_order": {"agree": 11, "disagree": 0, "too_close_to_tell": 4}, "mean_difference": 1.21, "mean_absolute_difference_as_percent_of_the_mean_size": 29.1, "mean_absolute_difference_in_changes_between_members_as_percent_of_their_mean_size": 11.1}}}, {"quantity": "the crystal's ionisation energy through the film's faces, as their mean, in eV", "methods_and_checks": ["Single points, in VASP unless another code is named, on r²SCAN+rVV10 structures that the learned potential PET-MAD searched, at 0 K with static nuclei. One-shot HSE06 is HSE06's energy and levels on r²SCAN+rVV10's orbitals, without self-consistency. The crystals' ionisation energies in HSE06, one-shot or self-consistent, against 9 from photoemission on oxides and GaN: 7% off on average (our mark is 10%), and 3 are too large in size; the changes between them are 71% off (mark 50%), and 24 of 27 go the right way. This missed our marks. A search with twice the effort, from another seed, found a lower form, by over 0.02 J/m², in 3 of 34 films with an ending or moved ions that keep their phase. The largest gain was 0.09 J/m², or 8% of their mean surface energy. The records give the forms so found, but a film with no such start may have missed as much. With hydrogen on the faces, the levels depend on which of several nearly tied arrangements is lowest. In 33 of our first 94 watered films with several forms, those within 0.1 eV of each other differed by over 0.5 eV in the vacuum's step, and by up to 1.9 eV, or 30% of an ionisation energy. One-shot gaps are wider than self-consistent ones by 10% in TiO2, 32% in CeO2, and within 5% of them in our other compounds that had both."], "members": [{"member": "at -3% biaxial strain", "r²SCAN+rVV10": 6.67, "one-shot HSE06": 7.42}, {"member": "at -1.5% biaxial strain", "note": "The bare film that its change counts from is only metastable, 0.11 J/m² over one that has left the phase, in r²SCAN+rVV10.", "r²SCAN+rVV10": 6.7, "one-shot HSE06": 7.44}, {"member": "at its crystal's own lattice", "r²SCAN+rVV10": 6.66, "one-shot HSE06": 7.41}, {"member": "at +1.5% biaxial strain", "r²SCAN+rVV10": 6.61, "one-shot HSE06": 7.35}, {"member": "at +3% biaxial strain", "r²SCAN+rVV10": 6.61, "one-shot HSE06": 7.35}, {"member": "with its lattice free", "r²SCAN+rVV10": 6.51, "one-shot HSE06": 7.26}], "agreement": {"margin": 0.05, "one-shot HSE06 against r²SCAN+rVV10": {"on_each_member's_sign": {"agree": 6, "disagree": 0}, "on_each_pair's_order": {"agree": 9, "disagree": 0, "too_close_to_tell": 6}, "mean_difference": 0.745, "mean_absolute_difference_as_percent_of_the_mean_size": 11.2, "mean_absolute_difference_in_changes_between_members_as_percent_of_their_mean_size": 7.6}}}, {"quantity": "the mean surface stress, in N/m", "methods_and_checks": ["Single points, in VASP unless another code is named, on r²SCAN+rVV10 structures that the learned potential PET-MAD searched, at 0 K with static nuclei. One-shot HSE06 is HSE06's energy and levels on r²SCAN+rVV10's orbitals, without self-consistency. It hasn't been checked against measurements. A search with twice the effort, from another seed, found a lower form, by over 0.02 J/m², in 3 of 34 films with an ending or moved ions that keep their phase. The largest gain was 0.09 J/m², or 8% of their mean surface energy. The records give the forms so found, but a film with no such start may have missed as much."], "members": [{"member": "at -3% biaxial strain", "r²SCAN+rVV10": 4.51}, {"member": "at -1.5% biaxial strain", "note": "The bare film that its change counts from is only metastable, 0.11 J/m² over one that has left the phase, in r²SCAN+rVV10.", "r²SCAN+rVV10": 4.0}, {"member": "at its crystal's own lattice", "r²SCAN+rVV10": 3.89}, {"member": "at +1.5% biaxial strain", "r²SCAN+rVV10": 3.79}, {"member": "at +3% biaxial strain", "r²SCAN+rVV10": 2.89}]}, {"quantity": "the vacuum's level beside the polarisation's negative face, over that beside its positive one, in eV", "methods_and_checks": ["Single points, in VASP unless another code is named, on r²SCAN+rVV10 structures that the learned potential PET-MAD searched, at 0 K with static nuclei. One-shot HSE06 is HSE06's energy and levels on r²SCAN+rVV10's orbitals, without self-consistency. It hasn't been checked against measurements. A search with twice the effort, from another seed, found a lower form, by over 0.02 J/m², in 3 of 34 films with an ending or moved ions that keep their phase. The largest gain was 0.09 J/m², or 8% of their mean surface energy. The records give the forms so found, but a film with no such start may have missed as much. With hydrogen on the faces, the levels depend on which of several nearly tied arrangements is lowest. In 33 of our first 94 watered films with several forms, those within 0.1 eV of each other differed by over 0.5 eV in the vacuum's step, and by up to 1.9 eV, or 30% of an ionisation energy."], "members": [{"member": "at -3% biaxial strain", "r²SCAN+rVV10": 0.08, "r²SCAN": 0.07, "PBEsol": 0.07, "LDA": 0.07}, {"member": "at -1.5% biaxial strain", "note": "The bare film that its change counts from is only metastable, 0.11 J/m² over one that has left the phase, in r²SCAN+rVV10.", "r²SCAN+rVV10": -0.22, "r²SCAN": -0.22, "PBEsol": -0.21, "LDA": -0.21}, {"member": "at its crystal's own lattice", "r²SCAN+rVV10": -0.38, "r²SCAN": -0.39, "PBEsol": -0.36, "LDA": -0.36}, {"member": "at +1.5% biaxial strain", "r²SCAN+rVV10": -0.52, "r²SCAN": -0.53, "PBEsol": -0.48, "LDA": -0.48}, {"member": "at +3% biaxial strain", "r²SCAN+rVV10": -0.79, "r²SCAN": -0.8, "PBEsol": -0.72, "LDA": -0.73}, {"member": "with its lattice free", "r²SCAN+rVV10": 0.04, "r²SCAN": 0.04, "PBEsol": 0.02, "LDA": 0.03}], "agreement": {"margin": 0.05, "all methods": {"on_each_member's_sign": {"agree": 5, "disagree": 0, "too_close_to_tell": 1}, "on_each_pair's_order": {"agree": 14, "disagree": 0, "too_close_to_tell": 1}}, "r²SCAN against r²SCAN+rVV10": {"on_each_member's_sign": {"agree": 5, "disagree": 0, "too_close_to_tell": 1}, "on_each_pair's_order": {"agree": 14, "disagree": 0, "too_close_to_tell": 1}, "mean_difference": -0.00667, "mean_absolute_difference_as_percent_of_the_mean_size": 2.0, "mean_absolute_difference_in_changes_between_members_as_percent_of_their_mean_size": 1.3}, "PBEsol against r²SCAN+rVV10": {"on_each_member's_sign": {"agree": 5, "disagree": 0, "too_close_to_tell": 1}, "on_each_pair's_order": {"agree": 14, "disagree": 0, "too_close_to_tell": 1}, "mean_difference": 0.0183, "mean_absolute_difference_as_percent_of_the_mean_size": 8.4, "mean_absolute_difference_in_changes_between_members_as_percent_of_their_mean_size": 9.9}, "LDA against r²SCAN+rVV10": {"on_each_member's_sign": {"agree": 5, "disagree": 0, "too_close_to_tell": 1}, "on_each_pair's_order": {"agree": 14, "disagree": 0, "too_close_to_tell": 1}, "mean_difference": 0.0183, "mean_absolute_difference_as_percent_of_the_mean_size": 7.4, "mean_absolute_difference_in_changes_between_members_as_percent_of_their_mean_size": 8.2}}}, {"quantity": "the polar shift in the film's middle, as a percentage of the crystal's", "methods_and_checks": ["Single points, in VASP unless another code is named, on r²SCAN+rVV10 structures that the learned potential PET-MAD searched, at 0 K with static nuclei. One-shot HSE06 is HSE06's energy and levels on r²SCAN+rVV10's orbitals, without self-consistency. It hasn't been checked against measurements. A search with twice the effort, from another seed, found a lower form, by over 0.02 J/m², in 3 of 34 films with an ending or moved ions that keep their phase. The largest gain was 0.09 J/m², or 8% of their mean surface energy. The records give the forms so found, but a film with no such start may have missed as much. With hydrogen on the faces, the levels depend on which of several nearly tied arrangements is lowest. In 33 of our first 94 watered films with several forms, those within 0.1 eV of each other differed by over 0.5 eV in the vacuum's step, and by up to 1.9 eV, or 30% of an ionisation energy."], "members": [{"member": "at -3% biaxial strain", "r²SCAN+rVV10": 101.0}, {"member": "at -1.5% biaxial strain", "note": "The bare film that its change counts from is only metastable, 0.11 J/m² over one that has left the phase, in r²SCAN+rVV10.", "r²SCAN+rVV10": 103.0}, {"member": "at its crystal's own lattice", "r²SCAN+rVV10": 104.0}, {"member": "at +1.5% biaxial strain", "r²SCAN+rVV10": 107.0}, {"member": "at +3% biaxial strain", "r²SCAN+rVV10": 113.0}, {"member": "with its lattice free", "r²SCAN+rVV10": 110.0}]}, {"quantity": "the energy of the change from the bare film, against free H2O at 0 K, in eV for each pair of charges", "methods_and_checks": ["Single points, in VASP unless another code is named, on r²SCAN+rVV10 structures that the learned potential PET-MAD searched, at 0 K with static nuclei. One-shot HSE06 is HSE06's energy and levels on r²SCAN+rVV10's orbitals, without self-consistency. It hasn't been checked against measurements. A search with twice the effort, from another seed, found a lower form, by over 0.02 J/m², in 3 of 34 films with an ending or moved ions that keep their phase. The largest gain was 0.09 J/m², or 8% of their mean surface energy. The records give the forms so found, but a film with no such start may have missed as much."], "members": [{"member": "at -1.5% biaxial strain", "note": "The bare film that its change counts from is only metastable, 0.11 J/m² over one that has left the phase, in r²SCAN+rVV10.", "r²SCAN+rVV10": -2.55, "r²SCAN": -2.324, "PBEsol": -2.257, "LDA": -2.73, "one-shot HSE06": -2.037}, {"member": "at its crystal's own lattice", "r²SCAN+rVV10": -2.41, "r²SCAN": -2.197, "PBEsol": -2.055, "LDA": -2.495, "one-shot HSE06": -1.882}, {"member": "at +1.5% biaxial strain", "r²SCAN+rVV10": -2.154, "r²SCAN": -1.987, "PBEsol": -1.78, "LDA": -2.055, "one-shot HSE06": -1.646}, {"member": "at +3% biaxial strain", "r²SCAN+rVV10": -1.808, "r²SCAN": -1.691, "PBEsol": -1.472, "LDA": -1.63, "one-shot HSE06": -1.394}, {"member": "with its lattice free", "r²SCAN+rVV10": -2.63, "r²SCAN": -2.367, "PBEsol": -2.301, "LDA": -2.852, "one-shot HSE06": -2.046}], "agreement": {"margin": 0.03, "all methods": {"on_each_member's_sign": {"agree": 5, "disagree": 0}, "on_each_pair's_order": {"agree": 9, "disagree": 0, "too_close_to_tell": 1}}, "r²SCAN against r²SCAN+rVV10": {"on_each_member's_sign": {"agree": 5, "disagree": 0}, "on_each_pair's_order": {"agree": 10, "disagree": 0}, "mean_difference": 0.197, "mean_absolute_difference_as_percent_of_the_mean_size": 8.5, "mean_absolute_difference_in_changes_between_members_as_percent_of_their_mean_size": 17.2}, "PBEsol against r²SCAN+rVV10": {"on_each_member's_sign": {"agree": 5, "disagree": 0}, "on_each_pair's_order": {"agree": 10, "disagree": 0}, "mean_difference": 0.337, "mean_absolute_difference_as_percent_of_the_mean_size": 14.6, "mean_absolute_difference_in_changes_between_members_as_percent_of_their_mean_size": 9.2}, "LDA against r²SCAN+rVV10": {"on_each_member's_sign": {"agree": 5, "disagree": 0}, "on_each_pair's_order": {"agree": 10, "disagree": 0}, "mean_difference": -0.042, "mean_absolute_difference_as_percent_of_the_mean_size": 6.6, "mean_absolute_difference_in_changes_between_members_as_percent_of_their_mean_size": 52.9}, "one-shot HSE06 against r²SCAN+rVV10": {"on_each_member's_sign": {"agree": 5, "disagree": 0}, "on_each_pair's_order": {"agree": 9, "disagree": 0, "too_close_to_tell": 1}, "mean_difference": 0.509, "mean_absolute_difference_as_percent_of_the_mean_size": 22.0, "mean_absolute_difference_in_changes_between_members_as_percent_of_their_mean_size": 17.6}}}]}